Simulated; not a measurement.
{"formula": "V3CrIn2C2", "space_group": "P3m1", "property": "magnetocrystalline anisotropy and orbital moments", "method": {"name": "r²SCAN with spin–orbit coupling, in the projected form, by second variation, summed by tetrahedra", "program": "dft", "known_error": "On 20 ferromagnetic metals in our tests, given their measured structures and orders, it had the measured easy direction for 16 and the anisotropy constant within a factor of two for 10, but another order can reverse its sign. r²SCAN has no unique form for spins that can tilt. On 60 random magnets with small cells, in the DFT code but with smearing, older PAW data and coarser k-meshes, the spin–orbit part in its multicollinear form, which we trust less, differed from the projected form's by a median of 21%, and had the other sign for 6. In the projected form, second variation came within 10% of self-consistent runs for 56 of the 58 of those that had both."}, "notes": ["The anisotropy is for 0 K, and includes the dipolar energy. We haven't tested the orbital moments against measurements.", "The remaining notes are on the crystal's structure and ground state.", "r²SCAN puts the magnetic metals Cr, Fe and Co too low in energy beside many of their compounds, so one that has been made can seem unstable, most of all where that element is among its competing phases.", "r²SCAN can give a metal moments that are too large, or that the real one lacks, and can choose the wrong order."], "caution": "The crystal's structure or ground state is in some doubt; see the notes after the results.", "structure": {"cell": {"a": 3.038, "c": 13.421}, "sites": [["V", "1a", 0, 0, 0], ["V", "1a", 0, 0, 0.3467], ["V", "1b", "1/3", "2/3", 0.5007], ["Cr", "1b", "1/3", "2/3", 0.8499], ["In", "1a", 0, 0, 0.6748], ["In", "1b", "1/3", "2/3", 0.1736], ["C", "1c", "2/3", "1/3", 0.424], ["C", "1c", "2/3", "1/3", 0.9203]], "relaxed_in": "r²SCAN", "starting_structure": "a calculated one from the Open Quantum Materials Database"}, "values": {"anisotropy_constant_MJ_per_m3": 0.077, "anisotropy_energy_meV_per_magnetic_atom": 0.026, "easy_axis": "c", "direction_is_clear_of_the_k_point_error": true, "orbital_moments_μB": {"spins along c": {"V1": -0.009, "V2": -0.005, "V3": -0.006, "Cr": -0.009, "In1": -0.001}, "spins along a": {"V1": -0.017, "V2": -0.008, "V3": -0.011, "Cr": -0.012, "In1": -0.002}}}, "ground_state": {"method": "r²SCAN", "program": "dft", "energy_above_hull_meV_per_atom": 65, "magnetic_order": "antiferromagnetic", "kind_of_order_is_decided_in_this_method": false}, "notes_on_the_results": {"notes": ["In the calculated order, spins are opposed in all of the Cr–V1 pairs at 2.67 Å and in none of the Cr–Cr pairs at 3.04 Å. An element's sites are numbered as they come in the structure. The real crystal's pattern can be another.", "Spin–orbit coupling is added to the collinear state by second variation. In r²SCAN the spin moments within atomic spheres are V1 ±0.82, V2 ±0.35, V3 ±0.44, Cr ±1.89, In1 ±0.03, C2 ±0.03 μB. The magnetic atoms are taken to be those of V1 and Cr.", "The easy axis is c. Spins at right angles to it, along a, cost 0.0259 meV per magnetic atom more, so K = 0.077 MJ/m³, to within about 0.010 from the k-points and how they are summed.", "In meV per magnetic atom, the energy along a less that along c is made of +0.071 from spin–orbit coupling in second variation with smearing, +0.003 from removing the smearing and −0.048 from the dipolar fields between the atoms (without a sample's shape). Half the change in each element's spin–orbit energy is V +0.039, Cr +0.031, In +0.001, C +0.000. That splits what two elements cause together equally between them, and would add up to the first part if second order were exact.", "Orbital moments are means over a site's atoms, projected on orthogonalised (Löwdin) atomic orbitals, in second variation, and positive where parallel to the atom's spin.", "The dipolar part is summed over the spin density of the run without spin–orbit coupling. It leaves out each atom's field on itself, taking an atom to be all the points that lie nearest to it. With touching spheres as the atoms, it would be −0.044 meV per magnetic atom, in place of −0.048.", "In its projected form, r²SCAN sees the spin density only along the direction that is being tested, so a tilt of the spins away from that direction has no exchange field.", "The finest k-mesh has 1,800 points. The directions' energies are summed on it by tetrahedra, which have no smearing but converge more slowly with the k-mesh. The density, the spin and orbital moments and the elements' shares have a Gaussian smearing of 0.1 eV. The PAW data and the cutoff, of 528 eV, are the defaults of the DFT code.", "The remaining notes are on the crystal's structure and ground state.", "The magnetic order is undecided, since the lowest states are too close to rank with confidence."]}, "run_times": {"this_property": ["r²SCAN single point (16 atoms, 225 k-points, spin-polarised): 49 s on 4 vCPUs (Intel Xeon).", "NumPy and SciPy, dipolar sum over the spin density: 10 s on 4 vCPUs (Intel Xeon).", "r²SCAN single point with force-theorem magnetic anisotropy, continued from the converged state (16 atoms, 225 k-points, 1,800-point k-mesh for the non-self-consistent bands, spin-polarised): 8.4 min on 4 vCPUs (Intel Xeon).", "Together these used 37 vCPU-minutes."]}}